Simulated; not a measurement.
{"formula": "Co3VSe4", "space_group": "R3m", "property": "relaxed structure and formation energy", "method": {"name": "r²SCAN", "program": "dft", "known_error": "On compounds other than oxides and halides in our tests, it missed measured formation enthalpies by 0.06 eV per atom and volumes by 1.6% on average. Its competing phases and elements may have used any of our builds. Put on one zero, their energies agreed within 0.13 meV per atom in nine of ten, but about one magnetic run in fifty ended in another state."}, "notes": ["A learned potential took the relaxation's first steps, and DFT finished it. No distortion of lower symmetry was looked for, except any that an order of spins or orbitals brings, so the crystal may be unstable against one.", "The hull is built from a list of measured and predicted phases of these elements, in the same method. Most of those were relaxed by a learned potential and then loosely by DFT, which in a few left the potential's cell as it was.", "In our tests the cohesive energies of 22 transition metals missed by 0.4 eV per atom on average, and a compound carries its elements' errors in proportion.", "A label such as Se1 counts that element's sites, in the structure's order.", "Our list of phases has no other structure of this formula, so none was compared.", "Its gap is called direct or indirect in the zone of the magnetic cell, which is twice as large as the crystal's primitive cell and folds its bands.", "r²SCAN's large moments can open a gap in a chalcogenide or pnictide of Fe, Co or Ni that is really a metal, as FeSe is, though a real gap may also be over twice as wide.", "r²SCAN can choose the wrong magnetic order, or give one to a crystal that really has none.", "r²SCAN puts the magnetic metals Cr, Fe and Co too low in energy beside many of their compounds, so this crystal's energy above the hull may be too high."], "values": {"formation_energy_eV_per_atom": -0.475, "energy_above_hull_meV_per_atom": 33, "cohesive_energy_eV_per_atom": 4.1, "band_gap_eV": 0.88, "gap_is_direct": false, "least_direct_gap_eV": 0.9, "density_g_per_cm3": 5.41, "volume_Å3_per_atom": 20.86, "magnetic_order": "antiferromagnetic", "kind_of_order_is_decided_in_this_method": true, "net_moment_μB_per_formula_unit": 0.0, "dimensions_of_bonding": 3, "is_polar": true, "nearest_neighbours_Å": {"Co–Se": 2.35, "V–Se": 2.37}, "neighbours": {"Co": "4 Se (1 at 2.35, 1 at 2.39 and 2 at 2.40 Å) and 2 V at 2.70 and 2.82 Å [CoSe₄ tetrahedron, angles 106 to 113°]", "V": "4 Se (3 at 2.37 and 1 at 2.41 Å) and 6 Co (3 at 2.70 and 3 at 2.82 Å) [VSe₄ tetrahedron]", "Se1": "3 Co at 2.35 Å and 1 V at 2.41 Å", "Se2": "1 V at 2.37 Å and 3 Co (1 at 2.39 and 2 at 2.40 Å)"}, "shortest_distances_of_other_pairs_Å": {"Co–Co": 3.82}, "lowest_mixture_of_other_formulas": [{"formula": "CoSe", "space_group": "F-43m", "share_of_atoms": 0.667, "formation_energy_eV_per_atom": -0.304, "structure_is_by_analogy": true}, {"formula": "V3Se4", "space_group": "C2/m", "share_of_atoms": 0.292, "formation_energy_eV_per_atom": -1.047, "structure_is_from": "the Materials Project"}, {"formula": "Co", "share_of_atoms": 0.042}], "energy_above_that_mixture_meV_per_atom": 33}, "structure": {"cell": {"a": 7.935, "c": 9.18}, "sites": [["Co", "9b", 0.1634, 0.8366, 0], ["V", "3a", 0, 0, 0.1851], ["Se", "3a", 0, 0, 0.9227], ["Se", "9b", 0.1651, 0.8349, 0.2605]], "relaxed_in": "r²SCAN", "before_relaxation": {"source": "a calculated one from the Alexandria database", "space_group": "P-43m", "cell": {"a": 5.351}, "sites": [["Co", "3c", 0, 0.5, 0.5], ["V", "1b", 0.5, 0.5, 0.5], ["Se", "4e", 0.2443, 0.2443, 0.2443]]}}, "notes_on_the_results": {"notes": ["The crystal's relaxation began in space group P-43m with 8 atoms in the primitive cell, and didn't keep that symmetry.", "Through its 4 Se, Co shares edges with 2 V, and corners with 8 Co (Co–Se–Co 106 to 115°). Through its 4 Se, V shares edges with 6 Co.", "The formation energy is relative to ferromagnetic fcc Co (lower in r²SCAN than its usual form), bcc V and trigonal Se."]}, "run_times": {"relaxation_and_ground_state": ["The learned potential PET-OMat, first guess at the structure, which DFT may not use (8 atoms): 9 s on 4 vCPUs (AMD EPYC).", "r²SCAN single point (8 atoms, 54 k-points, spin-polarised): 21 s on 4 vCPUs (AMD EPYC).", "r²SCAN relaxation (8 atoms, 256 k-points, spin-polarised, 6 steps): 36 s on 4 vCPUs (AMD EPYC).", "r²SCAN relaxation, 5 runs (16 atoms, spin-polarised): from 16 s (4×4×4 k-mesh, 2 steps) to 68 s (4×4×4 k-mesh, 8 steps) on 16 vCPUs (AMD EPYC), summing to 2.7 min.", "r²SCAN single point, 6 runs (8 atoms): from 7 s (256 k-points, light settings) to 30 s (9×9×9 k-mesh, spin-polarised) on 4 vCPUs (AMD EPYC), summing to 1.9 min.", "r²SCAN single point, 9 runs (16 atoms, spin-polarised): from 8 s (128 k-points, light settings) to 43 s (5×5×5 k-mesh) on 16 vCPUs (AMD EPYC), summing to 3.3 min.", "r²SCAN single point with band energies, 2 runs (16 atoms, 5×5×5 k-mesh, spin-polarised): 33 s (bands at 49 k-points) and 52 s (bands at 61 k-points) on 16 vCPUs (AMD EPYC).", "Together these used 2.2 vCPU-hours."]}}